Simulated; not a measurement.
{"formula": "Cu3PO4", "space_group": "I-42m", "property": "plasma frequency and Fermi velocity", "method": {"name": "r²SCAN", "program": "The DFT code and BoltzTraP2 26.3.1", "known_error": "In our tests on 28 metals, its plasma frequencies missed the measured ones by 13% in the median and were mostly too high, most of all in the magnets Fe and FeSn, at 1.7 and 2.6 times the measured."}, "notes": ["BoltzTraP2 interpolated the bands from 528 irreducible k-points. The sums over the Fermi surface are at 300 K, without spin–orbit coupling. The plasma frequency is Drude's, unscreened. All electrons are taken to have one mean free path λ, which isn't calculated. Correlations that make electrons heavier are left out.", "The remaining notes are on the crystal's structure and ground state.", "r²SCAN binds monovalent Cu in oxides too weakly against divalent Cu and the metal, by about 0.1 eV for each Cu atom in our test against measurement. So it makes Cu₂O unstable against CuO and Cu, though the real one is stable.", "r²SCAN puts Cu's and Ag's filled d levels too high, so such a compound's gap is typically 0.8 to 1.5 eV too narrow, and can close."], "caution": "Some of these results are doubtful; see the notes after them.", "values": {"plasma_frequency_eV": 0.81, "rms_fermi_velocity_1e5_m_per_s": 1.68, "resistivity_times_mean_free_path_1e-16_ohm_m2": 186, "lowest_plasma_frequency_eV": 0.75, "highest_plasma_frequency_eV": 0.84, "resistivity_times_mean_free_path_along_best_axis_1e-16_ohm_m2": 166, "resistivity_times_mean_free_path_along_worst_axis_1e-16_ohm_m2": 245}, "structure": {"cell": {"a": 4.467, "c": 8.938}, "sites": [["Cu", "2a", 0, 0, 0], ["Cu", "4d", 0, 0.5, 0.25], ["P", "2b", 0, 0, 0.5], ["O", "8i", 0.3002, 0.3002, 0.1001]], "relaxed_in": "r²SCAN", "starting_structure": "a guess, made by putting other elements into a known structure and scaling its cell"}, "ground_state": {"method": "r²SCAN", "program": "dft", "energy_above_hull_meV_per_atom": 169, "magnetic_order": "none"}, "notes_on_the_results": {"notes": ["The plasma frequency is 0.84 eV in the ab plane and 0.75 along c, with a root mean square of 0.81. On their own k-mesh, these sums have 0.098 states per eV and atom at the Fermi level.", "The resistivity times λ is 166 × 10⁻¹⁶ Ω m² in the ab plane and 245 along c, with a harmonic mean of 186.", "In this method it has few carriers, whose number rests on a slight overlap of the bands, so these figures are only rough.", "The remaining notes are on the crystal's structure and ground state.", "The crystal's relaxation moved far from the starting structure."]}, "run_times": {"this_property": ["r²SCAN single point with band energies, 2 runs (8 atoms, 600 k-points): 19 s (bands at 89 k-points) and 27 s (bands at 210 k-points) on 4 vCPUs (AMD EPYC).", "r²SCAN single point with band energies, 3 runs (8 atoms, 600 k-points): from 11 s (bands at 320 k-points) to 16 s (bands at 528 k-points) on 16 vCPUs (AMD EPYC), summing to 39 s.", "BoltzTraP2, band interpolation and Boltzmann transport, 3 runs (8 atoms, 4 bands): from 5 s (89 irreducible k-points) to 8 s (528 irreducible k-points) on 4 vCPUs (AMD EPYC), summing to 18 s.", "Together these used 15 vCPU-minutes."]}}